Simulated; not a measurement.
{"formula": "Fe3Ni", "space_group": "R-3m", "property": "surface energy and work function", "of": {"face": "(1 0 -1 1)", "termination": "half a plane of FeNi, with 2 Fe at 1.16 Å beneath it as cut"}, "method": {"name": "r²SCAN on a slab", "program": "dft", "known_error": "In our r²SCAN tests on four faces of Fe and Ni, work functions were 0.25 to 1.0 eV too low, and Fe's mean surface energy matched measurement; other magnets' are untested."}, "notes": ["The slab was started in the crystal's magnetic order, and no other was tried at the face.", "The surface stress is rough: in our test on one face of a metal, it went from 0.8 to 1.9 N/m with the mesh and the thickness.", "The moments are sizes, for each element's outermost atoms, however deep those lie. Each is within a sphere whose radius is about 0.4 of its atom's shortest bond, so a change in that bond at the face changes the value by that alone.", "The cut leaves half of one plane on each side, and a face that ends in a whole plane can have very different values.", "The cut breaks 45.5 Fe–Fe (2.46 to 2.84 Å), 30.3 Fe–Ni (2.46 to 2.84 Å) and 5.1 Ni–Ni (2.47 Å) bonds per nm², for the two new faces together.", "The slab is bare and stoichiometric. A learned potential (PET-OMat) chose its cut and starting positions, from which r²SCAN relaxed it. A reconstruction may have been missed, and no other thickness was tried.", "The remaining notes are on the crystal's structure and ground state.", "r²SCAN puts the magnetic metals Cr, Fe and Co too low in energy beside many of their compounds, so one that has been made can seem unstable, most of all where that element is among its competing phases.", "r²SCAN can give a metal moments that are too large, or that the real one lacks, and can choose the wrong order."], "values": {"surface_energy_J_per_m2": 2.66, "work_function_eV": 4.35, "tensile_surface_stress_averaged_over_directions_N_per_m": 1.9, "outer_atoms_move_out_from_slab_middle_A": {"Fe": -0.08, "Ni": -0.26}, "moment_within_spheres_of_topmost_atoms_μB": {"Fe": 3.06, "Ni": 0.85}, "their_moment_within_spheres_in_the_crystal_μB": {"Fe": 2.86, "Ni": 0.93}}, "structure": {"cell": {"a": 8.039, "c": 2.468}, "sites": [["Fe", "9d", 0.5, 0, 0.5], ["Ni", "3b", 0, 0, 0.5]], "relaxed_in": "r²SCAN", "starting_structure": "a calculated one from the Alexandria database", "slab": {"atoms": 40, "thickness_A": 11.6, "surface_cell": {"a": 4.92, "b": 8.04, "gamma": 90.0}}}, "ground_state": {"method": "r²SCAN", "program": "dft", "energy_above_hull_meV_per_atom": 20, "magnetic_order": "ferromagnetic"}, "notes_on_the_results": {"notes": ["Another cut of this face gives 2.57 J/m², as the mean of its two sides."]}, "run_times": {"this_property": ["The learned potential PET-OMat, first guess at the structure, which DFT may not use (4 atoms): 8 s on 4 vCPUs (Intel Xeon).", "The learned potential PET-OMat, screening and relaxations of candidate slabs, 3 runs (at most 96 atoms): from 18 s (1 face) to 80 s (12 faces) on 16 vCPUs (Intel Xeon), summing to 2.0 min.", "r²SCAN relaxation in a fixed cell, 4 runs (spin-polarised, cell with vacuum): from 45 s (12 atoms, 120 k-points, 5 steps) to 2.2 min (40 atoms, 40 k-points, 5 steps) on 16 vCPUs (AMD EPYC), summing to 5.0 min.", "r²SCAN single point, 5 runs (spin-polarised): from 38 s (8 atoms, 2,156 k-points) to 2.4 min (40 atoms, 77 k-points, cell with vacuum) on 16 vCPUs (AMD EPYC), summing to 6.3 min.", "r²SCAN single point, 3 runs (4 atoms, spin-polarised): from 69 s (3,993 k-points) to 2.1 min (4,488 k-points) on 4 vCPUs (AMD EPYC), summing to 4.5 min.", "Together these used 3.9 vCPU-hours.", "These runs were for 4 cuts of its faces together."]}}